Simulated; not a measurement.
{"formula": "Ca3Zn9Ge2", "space_group": "Immm", "property": "optical response and colour of a metal", "method": {"name": "r²SCAN", "program": "dft", "known_error": "In our tests on 21 metals, its reflectance near 633 nm missed the measured one by 4 percentage points in the median, but by 19 to 28 in copper, TiN and AuAl₂, and in an earlier test by 38 in VN."}, "notes": ["The spectrum is that of independent particles, without local fields or spin–orbit coupling. The free electrons' damping isn't calculated, but taken as 0.1 eV. The transitions between bands are smeared by 0.1 eV, and their lifetimes, which would smooth peaks and dips, are left out.", "A reflectance is a flat surface's at normal incidence, and the colour is that of its mirror reflection in daylight. They and ε are means over polarisations. The film is free-standing and has that mean ε, and the sunlight is AM1.5G. The sphere is far smaller than the wavelength, and a value for a range is a mean over photon energy.", "The lowest plasmon is taken as the first energy at which ε₁ rises through zero with an ε₂ under 2, or under 5 if that zero is sharp. The strongest peak of energy loss can lie far higher. Over 8 eV ε₁ often grazes zero, so the plasmon can be many eV wide, and another zero could have counted. Its energy hasn't been tested against measurement."], "structure": {"cell": {"a": 4.264, "b": 9.708, "c": 12.474}, "sites": [["Ca", "2a", 0, 0, 0], ["Ca", "4i", 0, 0, 0.3092], ["Zn", "2d", 0.5, 0, 0.5], ["Zn", "8l", 0, 0.2771, 0.1391], ["Zn", "8l", 0, 0.3687, 0.3349], ["Ge", "4h", 0, 0.2111, 0.5]], "relaxed_in": "r²SCAN", "starting_structure": "a calculated one from the Alexandria database"}, "values": {"unscreened_plasma_energy_of_free_electrons_eV": 4.63, "least_unscreened_plasma_energy_over_polarisations_eV": 3.92, "polarisation_of_plasmon_and_onset": "along a", "lowest_plasmon_eV": 13.01, "interband_onset_eV": null, "reflectance_percent": {"450 nm": 59, "550 nm": 66, "633 nm": 66, "650 nm": 66}, "permittivity_at_633_nm": {"ε1": -11, "ε2": 23}, "interband_ε2": {"0.5 eV": 89, "0.75 eV": 60, "1 eV": 47, "1.25 eV": 34, "1.5 eV": 28, "2 eV": 22, "3 eV": 13, "5 eV": 5.1}, "plasmonic_quality_−ε1/ε2_at_633_nm": 0.48, "colour_CIELAB": {"L*": 85, "a*": -2, "b*": 5, "C*": 5}, "sunlight_absorbed_by_an_opaque_piece_percent": 31, "daylight_through_a_10_nm_film_percent": 21, "width_of_hyperbolic_range_eV": 0.0, "absorption_of_a_small_sphere_in_water_um2_per_um3": {"400 to 700 nm": 15, "700 to 1350 nm": 3.9}, "mean_interband_ε2_from_800_to_2500_nm": 48}, "ground_state": {"method": "r²SCAN", "program": "dft", "energy_above_hull_meV_per_atom": 140, "magnetic_order": "none"}, "notes_on_the_results": {"notes": ["The free electrons' plasma energy is 4.63 eV (5.6 along a, 4.1 along b and 3.9 along c). The plasmon is given for light polarised along a, where the crystal conducts best. With the transitions between bands, the lowest plasmon lies at 13.01 eV, where that polarisation's ε₁ rises through zero and ε₂, with the free electrons' part, is 0.49.", "For light polarised along a, the ε₂ of the transitions between bands is already over 1 at 0.3 eV, the lowest energy that is looked at, so no onset is given. A clear window, in which it stays under 1 just above the plasmon, is looked for only where the plasmon lies under 5 eV.", "At 633 nm, depending on the polarisation, it reflects 70% along a, 63% along b and 64% along c, a contrast of 7 points.", "The absorption of a small sphere of it in water has no strong, clear peak between 0.5 and 5 eV, but rises to 105 μm² per μm³ by 5 eV. The sphere's plasmon needs ε₁ near −3.5 and a small ε₂."]}, "run_times": {"this_property": ["r²SCAN single point with independent-particle optics (14 atoms, 288 k-points, 144-point k-mesh for the optics, 176 bands, k·p interpolation between the k-points): 84 s on 16 vCPUs (Intel Xeon)."]}}